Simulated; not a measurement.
{"property": "binding energies and charge levels of a defect pair", "host": "zinc-blende GaAs", "formula": "GaAs", "space_group": "F-43m", "defect": "Zn on a site of Ga next to Zn on a site of Ga", "symbol": "Zn_Ga–Zn_Ga", "method": "The defects' values and the gaps are calculated by DFT, and not measured. The main ones are the hybrid HSE06's, with r²SCAN's beside them where those were obtained. The program is the DFT code, a plane-wave PAW code, at 420 eV, with one mean-value k-point in each supercell. In every functional the cell is held at r²SCAN's lattice, and the host's sites and the distances between them are r²SCAN's. At each charge r²SCAN relaxed many starts in the small cell (sites, bonds made or broken, spins and random moves), and the best of those in the main cell. HSE06 then relaxed the best few at the charges that might be stable, with further starts where a carrier might settle on one atom. In the main cell the lowest states' energies add r²SCAN's change from that k-point to a 2×2×2 mesh. Charged cells have Kumagai and Oba's correction (Phys. Rev. B 89, 195205), by our own code, with the static permittivity. Band edges are the perfect crystal's in the same functional, a hybrid's from a coarse mesh plus r²SCAN's change to a fine one, and they aren't shifted to the measured gap. As a check of the size, r²SCAN's lowest structures were relaxed again in the large cell. There is no spin–orbit coupling, dispersion term or vibrational energy. Each run's spin is collinear and fixed. Open shells with no net spin were tried only on dangling bonds in a covalent crystal, or where some moments had turned over by themselves. Holes on separate anions were mostly tried only with parallel spins, so their net spin is undecided.", "known_error": "Against 60 measured levels of pairs, most of them in Si and none a deep one in an oxide, this method's HSE06 missed by 0.09 eV on average and by at most 0.42, so close levels or spins may be in the wrong order, and 14 of the 60 came out metastable or at or beyond a band's edge. Against 18 measured binding energies HSE06 missed by 0.21 eV on average and by at most 0.74, nearly always binding too strongly. Other functionals' values weren't checked against measurements. Levels in wide-gap oxides and nitrides are probably less sure, since they move with the share of exact exchange. The large cell moved about 95% of r²SCAN's levels and bindings by 0.09 eV or less, though it tends to move a layered host's further. Searching 61 defects again, with three times the random moves, found a lower state in HSE06 for 5 of them, by 0.2 to 0.5 eV, and at 7 of 183 stable charges.", "definitions": "The two parts are nearest neighbours of their kinds of site, and an interstitial lies beside its partner or on an atom beside it. A binding energy is the separate parts' energy less the pair's, so it's positive where they attract. At a fixed charge the parts share it in the cheapest way that their counted states allow, which may leave a hole (h⁺) or an electron (e⁻) to the crystal. At a given Fermi level each has its own stable charge, and electrons come and go at that level. A neutral defect is the lowest of its neutral state and its charged ones with their carriers given to the crystal, at the band's edge or self-trapped. Each charge has the lowest sites, shape and spin that were found for it, so a level may join states on unlike sites. Levels are thermodynamic. Stable charges, structures and unlabelled values are HSE06's. A level at or just beyond an edge is of a localised state, and may lie inside the real gap, above all where HSE06's is too narrow. Another functional's values are for the same charges, from its own valence band, and may lie outside its own gap. They're left out where no such state was obtained in it, or its lowest isn't counted. A state isn't counted if a carrier has over 30% of its weight spread on the far half of the atoms, so shallow, hydrogen-like levels are missing, and such a donor or acceptor shows as charged across the gap. Nor is one in which the host breaks down at an extreme charge, by joining its anions with more holes than the parts bring or by further atoms leaving their sites, though most that have a milder charge's shape do count, as do most pairs with v_O at +2. Such states weren't searched in full. A state's energy is its cell's less the perfect cell's, with its electrons exchanged at the valence band's top and no reservoir for its atoms. Its nearest atoms are in Å from its middle. An atom's moment is the spin in its share of the cell, which can be a neighbour's dangling bond's. A small v is a vacancy.", "notes_with_values_in_HSE06_unless_they_name_another_method": [], "band_gap_eV": {"HSE06": 1.35, "r2SCAN": 0.96}, "binding_energies": {"at_fixed_charge": [{"reaction": "Zn_Ga(-1) + Zn_Ga(-1) + h⁺ → Zn_Ga–Zn_Ga(-1)", "binding_eV": {"HSE06": -0.05}}, {"reaction": "Zn_Ga(-1) + Zn_Ga(-1) → Zn_Ga–Zn_Ga(-2)", "binding_eV": {"HSE06": -0.3, "r2SCAN": -0.29, "r2SCAN_in_the_large_cell": -0.29}}], "by_fermi_level_in_HSE06": [{"fermi_level": "the valence band's top", "reaction": "Zn_Ga(-1) + Zn_Ga(-1) → Zn_Ga–Zn_Ga(-1) + e⁻", "binding_eV": {"HSE06": -0.05}}, {"fermi_level": "mid-gap", "reaction": "Zn_Ga(-1) + Zn_Ga(-1) → Zn_Ga–Zn_Ga(-2)", "binding_eV": {"HSE06": -0.3}}, {"fermi_level": "the conduction band's bottom", "reaction": "Zn_Ga(-1) + Zn_Ga(-1) → Zn_Ga–Zn_Ga(-2)", "binding_eV": {"HSE06": -0.3}}], "between_neutral_defects_in_HSE06": {"binding_eV": {"HSE06": -0.05}, "with_their_carriers_in_the_crystal": ["Zn_Ga–Zn_Ga(-1)", "Zn_Ga(-1)"]}, "further_apart_in_r2SCAN": {"charge": -2, "about": "Some pairings beyond nearest neighbours, on the nearest pair's kinds of site, each relaxed once at its spin, with no search. A negative energy means that it's bound more strongly.", "pairings": [{"sites_apart_Å": 5.67, "energy_above_the_nearest_pair_eV": {"r2SCAN": -0.1}}]}}, "stable_charges_in_HSE06": [-1, -2], "charge_transition_levels": [{"transition": "(-1/-2)", "above_valence_band_eV": {"HSE06": 0.24}, "below_conduction_band_in_HSE06_eV": 1.11}], "parts_alone": {"Zn_Ga": {"stable_charges_in_HSE06": [-1], "charge_transition_levels": []}}, "states": [{"method": "HSE06, with r²SCAN's change to the finer mesh in its energy", "charge": -1, "stable_for_fermi_levels_eV": [0.0, 0.24], "net_spin_μB": 1, "structure": "One Zn lies on a 4-fold site of Ga, with 4 As at 2.44 to 2.47 Å. One Zn lies on a 4-fold site of Ga, with 4 As at 2.44 to 2.46 Å. Those two atoms are 3.95 Å apart. Its largest moments, in μB, are 0.13 on As.", "energy_eV": {"HSE06": 931.211}, "of_which_Kumagai_Oba_correction_eV": 0.123, "nearest_atoms": ["Zn 0.00 1.40 1.40", "Zn 0.00 -1.40 -1.40", "As -1.40 0.00 2.82", "As -1.40 -2.81 0.01", "As -1.40 0.01 -2.82", "As -1.40 2.82 0.00", "As 1.45 0.01 0.00", "As 1.43 -2.81 -2.82", "As 1.43 2.82 2.81"]}, {"method": "HSE06, with r²SCAN's change to the finer mesh in its energy", "charge": -2, "stable_for_fermi_levels_eV": [0.24, 1.35], "net_spin_μB": 0, "structure": "One Zn lies on a 4-fold site of Ga, with 4 As at 2.42 to 2.45 Å. One Zn lies on a 4-fold site of Ga, with 4 As at 2.42 to 2.45 Å. Those two atoms are 3.98 Å apart.", "energy_eV": {"HSE06": 931.454}, "of_which_Kumagai_Oba_correction_eV": 0.378, "nearest_atoms": ["Zn 1.41 0.00 -1.41", "Zn -1.41 0.00 1.41", "As 0.00 -1.38 0.00", "As -2.84 -1.38 2.83", "As 2.83 -1.38 -2.84", "As -0.01 1.44 2.81", "As 0.00 1.44 -2.82", "As 2.81 1.44 -0.01", "As -2.81 1.44 0.00"]}], "search": {"charges_tried": [-4, -3, -2, -1, 0], "r2SCAN_relaxations_in_the_small_cell": 241, "r2SCAN_relaxations_in_the_main_cell": 5, "HSE06_relaxations": 2}, "host_crystal": {"lattice": "relaxed in r²SCAN", "primitive_cell_Å": ["2.8335 -2.8335 0.0000", "-2.8335 0.0000 -2.8333", "2.8335 2.8335 0.0000"], "atoms_Å": ["Ga 0.0000 0.0000 0.0000", "As 1.4167 -1.4167 -1.4167"], "static_permittivity_in_r2SCAN_xx_yy_zz": [13.6, 13.6, 13.6], "supercells": {"small": {"atoms": 64, "nearest_image_Å": 11.3}, "main": {"atoms": 216, "nearest_image_Å": 17.0, "matrix": [[3, 6, 3], [3, 0, 3], [3, 0, -3]], "k_point": [0.23, -0.23, -0.25]}, "large": {"atoms": 440, "nearest_image_Å": 23.7}}}, "run_times": ["search of many r²SCAN relaxations, four at a time, in the small cell, 7 runs (64 atoms): 637 to 1,929 s each on 16 vCPUs (AMD EPYC).", "r²SCAN relaxation, in the main cell: 72 s on 32 vCPUs (AMD EPYC).", "r²SCAN relaxation, in the main cell, 6 runs: 6 to 11 s each on one H100.", "HSE06 band edges, in the primitive cell (2 atoms): 15 s on 32 vCPUs (AMD EPYC).", "r²SCAN band edges, in the primitive cell, 2 runs (2 atoms): 6 to 25 s each on 32 vCPUs (AMD EPYC).", "HSE06 relaxation, in the main cell, 3 runs: 16 to 47 s each on one H100.", "r²SCAN single point, in the main cell on 2×2×2 k-points: 273 s on 32 vCPUs (AMD EPYC).", "r²SCAN single point, in the main cell on 2×2×2 k-points, 5 runs: 11 to 19 s each on one H100.", "r²SCAN single point, in the main cell, 2 runs: 5 to 7 s each on one H100.", "r²SCAN relaxation, in the large cell, 3 runs: 14 to 32 s each on one H100."]}